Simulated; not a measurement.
{"step": "SiH3CH3* → CH3* + SiH3*", "covered_by": "(Cp)*, 6 in the cell, or 4.0 a nm²", "abbreviations": {"Cp": "cyclopentadienyl, C5H5"}, "face": "CoSi₂(111)", "about": "Part of a network of reactions for the thermal atomic layer deposition of CoSi2 on itself. The slab was cut from the crystal at rev-vdW-DF2's lattice (a = 5.349 Å), and is 10.7 Å thick, with its lowest 50% of atoms held and Si outermost. In rev-vdW-DF2 it had the lowest surface energy of 18 endings of 9 low-index faces that aren't polar, each in its smallest cell, at chemical potentials midway between those of the film's equilibria with its two neighbouring solids. In rev-vdW-DF2's tests of this slab with Cl, CO and an adatom, a finer k-mesh than the energies' moved an energy of adsorption by up to 0.02 eV (1.6%), a wider cell (where the site was the same) by 0.01 eV (1.2%), and more held layers by 0.09 eV (7.5%), where the percentages are of those energies' mean size.", "method": "Plane-wave PAW DFT in our DFT code. rev-vdW-DF2 made the structures and vibrations, from starts that learned potentials proposed, and r²SCAN+rVV10, optB88-vdW and RPBE are single points on those structures. optB88-vdW is close kin to rev-vdW-DF2, so their agreement shows little. RPBE has no dispersion, so it binds large fragments too weakly, to the slab and to each other. A star marks what is adsorbed. Energies are electronic, with no zero-point energy unless they say so. PET-MAD ran with D3 dispersion. The slab is Co48Si96, with its lowest 72 atoms held, in a cell of 1.49 nm² by 30 Å, with a dipole correction. Its k-mesh is 2×2 shifted for structures and 3×3 shifted for energies, which are extrapolated from a Gaussian smearing of 0.2 eV. Each energy had a search for lower electronic states. rev-vdW-DF2's also tested for a magnet, and the other methods have spin only where it found one. In a bond or a structure the slab's atoms are marked (s) and the layer's (l), and z is from the slab's highest atom under the layer alone. Atoms count as bonded within 1.22 times the sum of their covalent radii plus 0.1 Å, and hollows of different stacking aren't told apart. Wavenumbers are with the slab held still, so by the reduced mass the stretch of a bond to one of its atoms is too low, by up to about half where that atom is much the lighter. The layer is held still too, so the stretch of a heavy atom's bond to one of its light atoms can be several times too low. The layer's copies are spectators, and whatever the equation names is added to them. Every structure has that same count, which stay whole on the slab but are arranged anew, and its energy is taken against the layer alone, as its own search arranged it, which needn't be the lowest way. What is added can squeeze the spectators into the rest of a small cell, which can cost more than on a wide face at this coverage. Only a metal atom that is added, bare or in a complex, may bond to spectators, and not if one of its ligands is their like. Any other bond to one counts as another species, and so as another step. Whether such a layer would form, or last at a process's temperature, isn't tested here. Each reactant and product is at its lowest found, in a cell of its own with the whole layer. But SiH3CH3* was sought by landing the free molecule, so a lower form may lie behind a barrier. A path may pass through such a form, and the values still count from the given one.", "the_layer_alone_in_rev-vdW-DF2": {"copies_by_their_bonds": {"C to 1 Si": 3, "C to 1 Co; C to 1 Si (×2)": 1, "C to 1 Co; C to 1 Co and 1 Si; C to 1 Si": 1, "C to 1 Co and 1 Si (×4); C to 1 Si": 1}}, "search": "The learned potential PET-MAD began 36 scans and 80 guesses with the bonds half made, tried tops in 144 further arrangements of the spectators, and refined the lowest. DFT tried 1 of its lowest paths, and a lower one may exist. Moves between sites, of the spectators too, are taken to be faster than the step.", "known_errors": ["Against 15 barriers of small molecules on Ru, Rh, Ir and NiAl, derived from measurements (three are those of functionals that match molecular beams, one of them RPBE), the mean absolute error was 0.41 eV (46% of the mean size) in rev-vdW-DF2, 0.50 (55%) in r²SCAN+rVV10, 0.35 (39%) in optB88-vdW and 0.16 (18%) in RPBE. On average rev-vdW-DF2 put the 7 from the gas 0.56 eV (77%) too low, the 5 splittings on the surface 0.29 eV (31%) too low and the 3 recombinations 0.28 eV (22%) too high. In rev-vdW-DF2, 29 differences between them of over 0.2 eV (0.87 on average) were 58% off, and 86% had the right sign. So rev-vdW-DF2 missed our pass mark (0.2 eV and 25%, with differences under 50% off and 85% right in sign). RPBE met it. Trends between faces are barely tested. No measured case had a halogen, a precursor or a large ligand, or was on Mo or a silicide.", "That check is of clean faces. Among spectators only two values were checked, water's binding among O on Ru and CO's barrier to burning among O on Rh (with 0.44 of a layer, against the measured 0.5), and the mean absolute error was 0.18 eV (20% of the mean size) in rev-vdW-DF2, 0.33 (37%) in r²SCAN+rVV10, 0.18 (21%) in optB88-vdW and 0.27 (30%) in RPBE. These are too few for a pass.", "A lower arrangement may exist. A fragment that is no step's reactant has seldom had such a start.", "Of 161 random states and tops on covered faces, a search twice as long from another seed found one lower by over 0.1 eV for 29 (18%), by 1.12 eV at most, and only a higher one for 25. It found one for 1 of the 2 that had none.", "In 14 random cases with no spin in the narrower cells, VASP's r²SCAN+rVV10 gave the saddles' heights over their two ends within 0.008 eV of this program's on average (1.0% of their mean size), and 0.04 eV at worst."], "outcome": "The top is a saddle that was converged on DFT's forces, with a negative curvature along its mode. DFT relaxations from its two sides gave the structures before and after it. Those could stop at 0.05 eV/Å, so either may be a shelf and no true minimum.", "top_above_the_reactants_eV": {"covered": {"rev-vdW-DF2": 2.69, "r²SCAN+rVV10": 2.69, "optB88-vdW": 2.72, "RPBE": 3.07, "range": "0.38 eV, 14% of their mean size (0.03 eV without RPBE)"}, "clean": {"rev-vdW-DF2": 1.71, "r²SCAN+rVV10": 1.65, "optB88-vdW": 1.8, "RPBE": 1.96}}, "top_above_the_free_molecule_eV": {"covered": {"rev-vdW-DF2": 2.34, "r²SCAN+rVV10": 2.34, "optB88-vdW": 2.25, "RPBE": 3.29, "range": "1.04 eV, 41% of their mean size (0.09 eV without RPBE)", "signs": "agree"}, "clean": {"rev-vdW-DF2": 1.43, "r²SCAN+rVV10": 1.37, "optB88-vdW": 1.46, "RPBE": 2.1}}, "top_above_the_products_eV": {"covered": {"rev-vdW-DF2": 2.2, "r²SCAN+rVV10": 2.26, "optB88-vdW": 2.34, "RPBE": 1.64, "range": "0.70 eV, 33% of their mean size (0.14 eV without RPBE)"}, "clean": {"rev-vdW-DF2": 2.44, "r²SCAN+rVV10": 2.64, "optB88-vdW": 2.41, "RPBE": 2.41}}, "reaction_energy_eV": {"covered": {"rev-vdW-DF2": 0.49, "r²SCAN+rVV10": 0.44, "optB88-vdW": 0.38, "RPBE": 1.43, "range": "1.05 eV, 153% of their mean size (0.11 eV without RPBE)", "signs": "agree"}, "clean": {"rev-vdW-DF2": -0.74, "r²SCAN+rVV10": -0.99, "optB88-vdW": -0.61, "RPBE": -0.44}}, "rates": {"about": "By transition-state theory, at kT/h over the highest in free energy of the top and the two sides, with no tunnelling, diffusion or count of equivalent paths. Where two fragments meet, a constant is per site, and is to be multiplied by both coverages. The adsorbate's atoms vibrate harmonically on a rigid slab, with imaginary modes and those under 50 cm⁻¹ raised to that, which understates the entropy of what is loosely bound. They leave out the layer's own vibrations and the entropy of its arrangements.", "°C": [200, 300, 400], "forward": {"rev-vdW-DF2_zero_point_change_to_the_top_eV": -0.12, "rev-vdW-DF2_prefactor_over_the_top_at_300_°C_per_s": "1.3e+13", "log10_rate_constant_per_s": {"rev-vdW-DF2": [-14.4, -9.5, -6.0], "r²SCAN+rVV10": [-14.4, -9.5, -6.1], "optB88-vdW": [-14.7, -9.7, -6.3], "RPBE": [-18.4, -12.8, -8.9], "range": [4.0, 3.3, 2.9], "range_without_RPBE": [0.3, 0.2, 0.3]}}, "backward": {"rev-vdW-DF2_zero_point_change_to_the_top_eV": -0.1, "rev-vdW-DF2_prefactor_over_the_top_at_300_°C_per_s": "3.7e+15", "log10_rate_constant_per_s": {"rev-vdW-DF2": [-7.0, -2.9, 0.0], "r²SCAN+rVV10": [-7.6, -3.4, -0.4], "optB88-vdW": [-8.4, -4.1, -1.0], "RPBE": [-1.1, 2.0, 4.1], "range": [7.3, 6.1, 5.1], "range_without_RPBE": [1.4, 1.2, 1.0]}}, "from_the_gas": {"about": "Of an ideal gas that is trapped at every collision, and then either leaves or takes this step, on 15 sites a nm². It assumes a free way to where the path begins, which may be a ready hole in the layer, so the real chance may be orders of magnitude lower.", "collisions_per_site_and_s_at_10_Pa": [12000.0, 11000.0, 10000.0], "log10_chance_per_collision_if_the_way_in_is_free": {"rev-vdW-DF2": [-26.4, -22.0, -18.8], "r²SCAN+rVV10": [-26.3, -21.9, -18.7], "optB88-vdW": [-25.5, -21.2, -18.1], "RPBE": [-36.6, -30.3, -25.9], "range": [11.1, 9.1, 7.8], "range_without_RPBE": [0.9, 0.8, 0.7]}}}, "in_rev-vdW-DF2": {"apart": {"SiH3CH3*": "it lies clear of the slab", "CH3*": "C to 1 Co and 1 Si; H to 1 Co", "SiH3*": "Si to 1 Co and 1 Si"}, "along_the_path": {"before": {"eV_against_the_top_on_the_structures_mesh": -2.15, "parting_C1–Si5_Å": 1.88, "bonded": "it lies clear of the slab"}, "top": {"eV_against_the_top_on_the_structures_mesh": 0.0, "parting_C1–Si5_Å": 2.82, "bonded": "C to 1 Si"}, "after": {"eV_against_the_top_on_the_structures_mesh": -0.21, "parting_C1–Si5_Å": 4.93, "bonded": "C to 1 Si"}}, "at_the_top": {"bonds_to_the_slab_Å": {"C1–Si(s)": [2.04]}, "own_bonds_Å": {"C1–H2": 1.1, "C1–H3": 1.09, "C1–H4": 1.09, "Si5–H6": 1.5, "Si5–H7": 1.5, "Si5–H8": 1.5}, "bader_charge_e": -0.48, "bader_charges_e": {"C1": -0.57, "H2": 0.04, "H3": 0.01, "H4": 0.02, "Si5": 1.98, "H6": -0.65, "H7": -0.65, "H8": -0.66}, "work_function_eV": {"the_layer_alone": 4.06, "with_it": 4.1}, "moment_of_the_cell_μB": 0.68, "wavenumbers_cm-1": "152i 44i 42 51 154 158 178 196 242 252 660 770 791 899 902 929 1369 1379 2088 2136 2148 2949 3079 3083", "to_the_nearest_spectators_Å": ["H3–H(l) 1.96", "H4–H(l) 2.08", "H2–H(l) 2.13"], "structure_Å": "C1 0.00 0.00 1.76; H2 -0.75 0.59 2.30; H3 1.02 0.35 1.91; H4 -0.09 -1.08 1.91; Si5 0.56 -0.44 4.49; H6 1.88 0.14 4.90; H7 -0.55 0.18 5.28; H8 0.57 -1.92 4.72; Si(s) -0.37 0.22 -0.23; H(l) 1.27 2.23 1.42; H(l) -1.93 -1.31 2.85; H(l) -2.82 0.65 2.77"}}, "notes": ["Some of the clean face's values are from a cell of another width.", "The top's structure and vibrations were found without spin. Its single point has spin, which lowers it by 0.04 eV in rev-vdW-DF2.", "In RPBE the reactant lies above the free molecule at this structure, so barriers and rates from that state mean little there."], "doubts": ["Some of these results are doubtful; see the notes after them."], "notes_on_the_results": {"doubts": ["The top has a force of 0.62 eV/Å in the run that gave its energy.", "Past the top one product has yet to bond to the surface. DFT didn't follow the rest of the way, so the barrier may be too low."]}, "run_times": ["a search for a fragment's layers with the learned potential PET-MAD (244 atoms): 6,794 s on 16 vCPUs (AMD EPYC).", "anneals by molecular dynamics, and relaxations with a learned potential, and not DFT (204 atoms): 115 s on one shared H100.", "relaxations with a learned potential, and not DFT (204 atoms): 3 s on one shared H100.", "rev-vdW-DF2 relaxation of a slab in our DFT code, 4 runs (204 atoms): 220 to 486 s each on 16 vCPUs (AMD EPYC).", "rev-vdW-DF2 single point on a slab in our DFT code, with a search for lower electronic states, 2 runs (204 to 212 atoms): 369 to 1,094 s each on 32 vCPUs (AMD EPYC).", "a search for a fragment's poses with the learned potential PET-MAD (152 atoms): 346 s on 16 vCPUs (Intel Xeon).", "a search for a step's saddles with the learned potential PET-MAD, 2 runs (152 to 212 atoms): 3,163 to 12,006 s each on 16 vCPUs (AMD EPYC).", "a search for a fragment's poses among spectators with the learned potential PET-MAD (212 atoms): 1,081 s on 16 vCPUs (AMD EPYC).", "rev-vdW-DF2 search for a saddle and its ends in our DFT code, with the learned potential PET-MAD choosing the steps, 2 runs (212 atoms): 3,222 to 12,184 s each on 16 vCPUs (Intel Xeon).", "r²SCAN+rVV10 single point on a slab in our DFT code, with a search for lower electronic states, 2 runs (204 to 212 atoms): 197 to 603 s each on 32 vCPUs (AMD EPYC).", "optB88-vdW single point on a slab in our DFT code, with a search for lower electronic states, 2 runs (204 to 212 atoms): 70 to 358 s each on 32 vCPUs (AMD EPYC).", "RPBE single point on a slab in our DFT code, with a search for lower electronic states, 2 runs (204 to 212 atoms): 59 to 381 s each on 32 vCPUs (AMD EPYC).", "rev-vdW-DF2 single point on a slab in our DFT code, with a search for lower electronic states (204 atoms): 80 s on 16 vCPUs (AMD EPYC).", "rev-vdW-DF2 force constants of an adsorbate by finite differences in our DFT code, 2 runs (212 atoms): 667 to 1,066 s each on 16 vCPUs (AMD EPYC).", "rev-vdW-DF2 relaxation of a held top in our DFT code, with the learned potential PET-MAD choosing the steps (212 atoms): 676 s on 16 vCPUs (Intel Xeon)."]}